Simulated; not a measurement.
{"formula": "Sc2Pt6B", "space_group": "R-3m", "property": "orbital make-up of the electronic states", "method": {"name": "r²SCAN, with Löwdin's projections of the states", "program": "our DFT code", "known_error": "In our tests on 61 crystals, our DFT code and VASP agreed within 0.05 eV on a centre and 1 point on a share nine times in ten, but another choice of orbitals often changes a share by 10 to 60% of itself, and typically moves a centre by 0.1 eV, or by 0.3 for an early metal's d and 0.7 for a metal's p."}, "notes": ["Our DFT code projects the states on free atoms' orbitals, made orthogonal by Löwdin's method, and our own script averages over energy, so counts and shares are approximate.", "A shell's centre is the mean energy of the middle 80% of its filled states, over all its element's atoms, and its marks are the means around their 10% and 90% points. Its count includes its share of the bonds, so a formally empty shell has one too.", "Energies are from the Fermi level, and states are counted down to −12 eV, or −17 for Sc 3d and B 2p. A shell may have gaps between its marks, so its centre is a mean and needn't be a level. Weight in a distant band can pull a mark far out, and the centre too.", "Densities of states are of both spins, and are converged to about 5%, except beside narrow peaks and in dips. Those at the Fermi level are averaged over about 0.1 eV, so beside a steep edge they take in its tail.", "The rest of the states lies in shells that aren't named, such as most elements' outer s, or in no orbital, as between the atoms. Most metals' empty p shells aren't projected on, so their neighbours' counts and shares take in part of that weight.", "The d shell of Sc is wide enough to take in part of the neighbours' states, so its weight in the filled states and at the Fermi level can be too high.", "These states are calculated without spin–orbit coupling, which would split Pt 5d."], "structure": {"cell": {"a": 5.669, "c": 14.771}, "sites": [["Sc", "6c", 0, 0, 0.2541], ["Pt", "18h", 0.1641, 0.8359, 0.5784], ["B", "3a", 0, 0, 0]], "relaxed_in": "r²SCAN", "starting_structure": "a calculated one from the Alexandria database"}, "values": {"filled_shells": {"Sc 3d": {"electrons_per_atom": 1.7, "centre_eV": -3.83, "lower_mark_eV": -6.4, "upper_mark_eV": -1.5}, "Pt 5d": {"electrons_per_atom": 9.0, "centre_eV": -4.17, "lower_mark_eV": -6.5, "upper_mark_eV": -1.9}, "B 2p": {"electrons_per_atom": 2.6, "centre_eV": -6.16, "lower_mark_eV": -8.3, "upper_mark_eV": -1.8}}, "states_at_the_fermi_level_per_eV_per_atom": 0.33, "mean_states_per_eV_per_atom_in_ranges_from_the_fermi_level": {"−1.5 to 0 eV": 0.35, "−0.3 to 0 eV": 0.35, "0 to 0.3 eV": 0.28, "0 to 1.5 eV": 0.81}, "shares_at_the_fermi_level_percent": {"Pt 5d": 49, "Sc 3d": 15, "B 2p": 9, "the rest": 27}, "states_at_the_fermi_level_per_eV_per_atom_of_its_element": {"Sc 3d": 0.23, "Pt 5d": 0.24, "B 2p": 0.27}}, "ground_state": {"method": "r²SCAN", "program": "our DFT code", "energy_above_hull_meV_per_atom": 34, "magnetic_order": "none"}, "notes_on_the_results": {"notes": ["Within 1.5 eV of the Fermi level the density of states, per eV and atom and averaged over about 0.1 eV, is highest (1.41) at +1.30 eV. Within 1.5 eV of the Fermi level it is lowest (0.018) at −0.50 eV."]}, "run_times": {"this_property": ["Our DFT code, r²SCAN single point with density of states (9 atoms, 8×8×8 k-mesh, 14×14×14 k-mesh for the density of states): 18 s on 16 vCPUs (AMD EPYC)."]}}